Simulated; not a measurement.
{"formula": "C6H13O3P", "space_group": "P2_1/m", "property": "band gap", "method": {"name": "HSE06, without phonons or spin–orbit coupling, but for the values that name the coupling", "program": "dft", "known_error": "In our tests on crystals of molecules or rare-gas atoms, HSE06's gap was 2 to 4.6 eV narrower than our G₀W₀'s and 3.8 narrower than one measured band gap, though 0.3 above one edge of absorption."}, "notes": ["HSE06's band edges were sought on its k-mesh, at points where the ground state's bands lie at or near their edges, and where its own levels pointed to a narrower gap. So a place that symmetry doesn't fix is usually taken from those bands, and is only rough.", "Coordinates of k are in the reciprocal axes of the conventional cell."], "caution": "The crystal's structure or ground state is in some doubt; see the notes after the results.", "values": {"band_gap_eV": 7.4, "gap_type": "indirect", "valence_top_at": "near k = (0.16, 0, −0.5)", "conduction_bottom_at": "Γ", "least_direct_gap_eV": 7.59, "least_direct_gap_at": "Γ", "band_gap_with_spin_orbit_eV": 7.4}, "structure": {"cell": {"a": 6.382, "b": 6.78, "c": 8.949, "beta": 104.03}, "sites": [["C", "2e", 0.2182, 0.25, 0.165], ["C", "2e", 0.2643, 0.25, 0.5008], ["C", "4f", 0.1979, 0.0647, 0.4041], ["C", "4f", 0.2884, 0.0632, 0.2611], ["H", "2e", 0.0415, 0.25, 0.1242], ["H", "2e", 0.1929, 0.25, 0.6002], ["H", "2e", 0.4401, 0.25, 0.5469], ["H", "4f", 0.0215, 0.0567, 0.3673], ["H", "4f", 0.2335, 0.5686, 0.1922], ["H", "4f", 0.2508, 0.5678, 0.4729], ["H", "4f", 0.3045, 0.5574, 0.9201], ["H", "4f", 0.4654, 0.0574, 0.2953], ["P", "2e", 0.3188, 0.25, -0.005], ["O", "2e", 0.564, 0.25, 0.0366], ["O", "4f", 0.2218, 0.0702, 0.8931]], "relaxed_in": "r²SCAN+rVV10", "starting_structure": "a measured one from the Crystallography Open Database"}, "ground_state": {"method": "r²SCAN+rVV10", "program": "dft", "energy_above_hull_meV_per_atom": 32, "band_gap_eV": 6.3, "magnetic_order": "none"}, "notes_on_the_results": {"notes": ["Spin–orbit coupling doesn't change the gap in r²SCAN on this structure, and so is taken not to change HSE06's.", "The remaining notes are on the crystal's structure and ground state.", "Its volume ends 7% smaller and its cell's a ends 6% shorter than in the measured structure from which it began. The calculation leaves out thermal and zero-point expansion."]}, "run_times": {"this_property": ["HSE06 single point with band energies (46 atoms, 18 k-points, bands at 7 k-points): 16 s on 16 vCPUs (AMD EPYC).", "r²SCAN single point (46 atoms, 24 k-points): 11 s on 4 vCPUs (AMD EPYC).", "r²SCAN single point (46 atoms, 96 k-points): 9 s on 16 vCPUs (AMD EPYC).", "r²SCAN single point with band energies, 3 runs (46 atoms, 24 k-points): from 7 s (bands at 17 k-points) to 14 s (bands at 85 k-points) on 16 vCPUs (AMD EPYC), summing to 30 s.", "r²SCAN+SOC single point with band energies (46 atoms, 24 k-points, with a search for the band edges over many further k-points): 17 s on 16 vCPUs (AMD EPYC).", "Together these used 20 vCPU-minutes.", "Of these, the runs added for a study of the band edges with spin–orbit coupling (methods run: r²SCAN, r²SCAN+SOC) used 16 vCPU-minutes.", "A calculation may also rest on runs that weren't added for it."]}}